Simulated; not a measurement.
{"formula": "Ca3C3Se", "space_group": "P1", "property": "refractive index and optical absorption", "method": {"name": "r²SCAN by independent particles, moved to HSE06's gap, without excitons, local fields, phonons or spin–orbit coupling", "program": "dft", "known_error": "In our tests on 54 crystals with direct gaps over 1.2 eV, it missed the refractive index measured below the gap by 3% on average, while Abbe numbers were about a quarter too high, and absorption near the edge was often only half the measured."}, "notes": ["Local fields, which are strong in a molecule or a molecular ion, would lower the index most along its bonds, and can halve the birefringence.", "The onsets share the error of HSE06's gap. In our tests on 150 semiconductors to which it gave 1 to 4 eV, HSE06 missed the measured gap by 0.3 eV on average, and was up to about 1 eV too narrow in ionic ones.", "Coordinates of k are in the reciprocal axes of the conventional cell."], "caution": "Some of these results are doubtful; see the notes after them.", "structure": {"cell": {"a": 3.883, "b": 5.517, "c": 6.851, "alpha": 101.23, "beta": 106.39, "gamma": 108.14}, "sites": [["Ca", "1a", 0, 0, 0], ["Ca", "1a", 0.0215, 0.3741, 0.6708], ["Ca", "1a", 0.5132, 0.6645, 0.3814], ["C", "1a", 0.2139, 0.8382, 0.6595], ["C", "1a", 0.2653, 0.0049, 0.5422], ["C", "1a", 0.3083, 0.1619, 0.42], ["Se", "1a", 0.7444, 0.4644, 0.0339]], "relaxed_in": "r²SCAN", "starting_structure": "a calculated one from the Open Quantum Materials Database"}, "values": {"refractive_index_at_long_wavelengths": 2.5, "electronic_permittivity": 6.24, "refractive_index_at_589_nm": 2.96, "refractive_index_at_589_nm_by_polarisation": {"at 29° from a": 2.45, "at 43° from c": 2.54, "at 33° from b": 3.74}, "birefringence_at_long_wavelengths": 0.642, "birefringence_at_589_nm": 1.287, "abbe_number": null, "onset_of_direct_absorption_at_1_per_μm_eV": 2.04, "onset_above_band_gap_eV": 0.64, "onset_of_direct_absorption_at_10_per_μm_eV": 2.52, "direct_absorption_at_589_nm_per_μm": 1.9, "efficiency_of_an_ideal_solar_cell_0.5_μm_thick_by_direct_absorption_percent": 13.6}, "ground_state": {"method": "r²SCAN", "program": "dft", "energy_above_hull_meV_per_atom": 104, "magnetic_order": "none"}, "notes_on_the_results": {"notes": ["Every transition is moved up by 0.44 eV, which makes the least direct gap 2.00 eV, as in HSE06. The band gap in HSE06 is 1.40 eV, and without phonons nothing is absorbed between the two.", "The transition across r²SCAN's least direct gap, at the zone-boundary point k = (0.5, 0, 0), is weak: its Kane energy 2|p|²/m is 0.70 eV, as a mean over polarisations. The first transition at that point whose mean Kane energy is 1 eV or more lies 0.86 eV higher.", "Some polarisation reaches 1 per μm at 2.00 eV, and at 2.40 eV all of them do, a spread of 0.40 eV. The first polarisation lies at 22° from b and the last at 50° from c, 85° apart.", "Up to 9 eV, the mean ε₂, smoothed by 0.1 eV, has 5 peaks, of which the lowest in energy and the most prominent are 5.6 at 3.0 eV, 5.7 at 3.5 eV, 5.6 at 5.3 eV and 6.0 at 6.9 eV.", "Light of 589 nm lies above the direct gap, so the index there is the real part of a complex one, which we haven't tested and which can change fast with the wavelength. The mean index rises by 0.3742 from 656 to 486 nm, for an Abbe number of 5.3, which doesn't count, since the crystal absorbs at or near those wavelengths.", "Sunlight (AM1.5G) offers 32.9 mA/cm² above the band gap of 1.40 eV, of which a film 500 nm thick on a mirror, with no reflection at its front, absorbs 13.6 by direct transitions. With only the radiative loss of a perfect absorber with that gap, a film's efficiency would be 13.6%. With so indirect a gap a real film also absorbs with a phonon's help, as silicon does, and could be far more efficient.", "The remaining notes are on the crystal's structure and ground state.", "Another structure of this formula, one from OQMD in space group P-6m2, lies 10 meV per atom below the crystal.", "At its size, the gap in r²SCAN is typically 20 to 40% too narrow, by our tests, and can be under half the real one."]}, "run_times": {"this_property": ["HSE06 single point with band energies (7 atoms, 120 k-points, bands at 4 k-points): 19 s on 16 vCPUs (AMD EPYC).", "r²SCAN single point with independent-particle optics (7 atoms, 140 k-points, 70 bands, k·p interpolation between the k-points): 66 s on 4 vCPUs (AMD EPYC).", "r²SCAN single point with independent-particle optics (7 atoms, 140 k-points, 1 k-point for the optics, 27 empty bands): 24 s on 4 vCPUs (AMD EPYC).", "Together these used 11 vCPU-minutes."]}}